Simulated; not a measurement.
{"formula": "VRh6Ir2", "space_group": "C2/m", "property": "relaxed structure and formation energy", "method": {"name": "r²SCAN", "program": "dft", "known_error": "On alloys and other crystals with few anions or none in our tests, it missed measured formation enthalpies by 0.05 eV per atom and volumes by 1.5% on average. Its competing phases and elements may have used any of our builds. Put on one zero, their energies agreed within 0.13 meV per atom in nine of ten, but about one magnetic run in fifty ended in another state."}, "notes": ["A learned potential took the relaxation's first steps, and DFT finished it. No distortion of lower symmetry was looked for, except any that an order of spins or orbitals brings, so the crystal may be unstable against one.", "The values with spin–orbit coupling rest on a further run, with no atom moved. All the others leave it out.", "The hull is built from a list of measured and predicted phases of these elements, in the same method. Most of those were relaxed by a learned potential and then loosely by DFT, which in a few left the potential's cell as it was.", "In our tests the cohesive energies of 22 transition metals missed by 0.4 eV per atom on average, and a compound carries its elements' errors in proportion.", "The states at the Fermi level are averaged over about 0.1 eV.", "A label such as Rh1 counts that element's sites, in the structure's order.", "The formation energy is relative to bcc V, fcc Rh and fcc Ir.", "Our list of phases has no other structure of this formula, so none was compared."], "structure": {"cell": {"a": 13.997, "b": 2.699, "c": 6.74, "beta": 103.63}, "sites": [["V", "2a", 0, 0, 0], ["Rh", "4i", 0.0733, 0, 0.6671], ["Rh", "4i", 0.256, 0, 0.3273], ["Rh", "4i", 0.3396, 0, 0.0047], ["Ir", "4i", 0.4089, 0, 0.6763]], "relaxed_in": "r²SCAN", "before_relaxation": {"source": "a calculated one from the Alexandria database", "space_group": "C2/m", "cell": {"a": 14.126, "b": 2.722, "c": 6.816, "beta": 103.55}, "sites": [["V", "2a", 0, 0, 0], ["Rh", "4i", 0.0732, 0, 0.6667], ["Rh", "4i", 0.256, 0, 0.3276], ["Rh", "4i", 0.3395, 0, 0.0048], ["Ir", "4i", 0.409, 0, 0.6766]]}}, "values": {"formation_energy_eV_per_atom": -0.185, "energy_above_hull_meV_per_atom": 43, "cohesive_energy_eV_per_atom": 5.91, "band_gap_eV": 0.0, "states_at_fermi_level_per_eV_per_atom": 0.94, "unenhanced_sommerfeld_coefficient_mJ_per_K2_per_mol_of_atoms": 2.21, "density_g_per_cm3": 14.13, "volume_Å3_per_atom": 13.75, "magnetic_order": "none", "formation_energy_with_spin_orbit_eV_per_atom": -0.188, "band_gap_with_spin_orbit_eV": 0.0, "states_at_fermi_level_with_spin_orbit_per_eV_per_atom": 0.95, "dimensions_of_bonding": 3, "is_polar": false, "nearest_neighbours_Å": {"Rh–Ir": 2.62, "Rh–Rh": 2.63, "V–Ir": 2.63}, "neighbours": {"V": "4 Ir at 2.63 Å, 6 Rh (4 at 2.63 and 2 at 2.68 Å) and 2 V at 2.70 Å [cuboctahedron]", "Rh1": "7 Rh at 2.63 to 2.74 Å, 1 V at 2.68 Å and 4 Ir (2 at 2.68 and 2 at 2.74 Å) [anticuboctahedron]", "Rh2": "3 Ir (2 at 2.67 and 1 at 2.78 Å) and 9 Rh at 2.68 to 2.74 Å [anticuboctahedron]", "Rh3": "1 Ir at 2.62 Å, 2 V at 2.63 Å and 9 Rh at 2.63 to 2.84 Å [cuboctahedron]", "Ir": "8 Rh at 2.62 to 2.78 Å, 2 V at 2.63 Å and 2 Ir at 2.70 Å [anticuboctahedron]"}, "lowest_mixture_of_other_formulas": [{"formula": "Rh", "share_of_atoms": 0.481}, {"formula": "VIr3", "space_group": "P6_3/mmc", "share_of_atoms": 0.296, "formation_energy_eV_per_atom": -0.554, "structure_is_from": "the Materials Project"}, {"formula": "VRh5", "space_group": "Cmmm", "share_of_atoms": 0.222, "formation_energy_eV_per_atom": -0.291, "structure_is_from": "OQMD"}], "energy_above_that_mixture_meV_per_atom": 43}, "notes_on_the_results": {"notes": ["The VIr₃ in the mixture lies 19 meV per atom below a measured form, which is in space group Pm-3m (COD 1538096).", "No lower state came from starting with parallel or opposed spins."]}, "run_times": {"relaxation_and_ground_state": ["The learned potential PET-OMat, first guess at the structure, which DFT may not use (9 atoms): 8 s on 4 vCPUs (AMD EPYC).", "r²SCAN single point, 2 runs (9 atoms): 10 s (360 k-points, light settings) and 11 s (96 k-points, spin-polarised) on 4 vCPUs (AMD EPYC).", "r²SCAN single point, 19 runs (9 atoms): from 10 s (756 k-points) to 34 s (360 k-points, spin-polarised, light settings) on 16 vCPUs, summing to 6.1 min.", "r²SCAN relaxation, 2 runs (9 atoms): 9 s (360 k-points, 5 steps) and 24 s (756 k-points, 4 steps) on 16 vCPUs.", "r²SCAN single point with band energies (9 atoms, 400 k-points, bands at 477 k-points): 24 s on 16 vCPUs (Intel Xeon).", "r²SCAN single point with density of states (9 atoms, 225 k-points, 1,800-point k-mesh for the density of states): 11 s on 16 vCPUs (Intel Xeon).", "r²SCAN+SOC single point with density of states (9 atoms, 225 k-points, 1,800-point k-mesh for the density of states): 54 s on 16 vCPUs (Intel Xeon).", "Together these used 2.2 vCPU-hours."]}}